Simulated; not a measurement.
{"material": "amorphous As₂₆Se₄₆Te₂₈", "nominal_atomic_percent": {"As": 26.0, "Se": 46.0, "Te": 28.0}, "how_its_cells_were_made": "A learned potential (a NEP) cooled 6 melts of about 100 atoms (starting temperature 1200 K) at 0.7 K/ps, under 0.3 GPa, and another, PET-MAD, annealed them. VASP, in r²SCAN+rVV10 without spin, then relaxed each glass's atoms and volume at 0 K. The melts were cooled under a load, which was chosen to bring six trial glasses near their measured densities. So fast a quench leaves more disorder than a real glass has, and the composition may really crystallise or unmix.", "cell": "Number 2 of 6. One cell's values scatter about the glass's.", "atoms_in_the_cell": {"As": 26, "Se": 46, "Te": 28}, "structure": {"method": "A learned potential's quench, last relaxed in r²SCAN+rVV10 by our DFT code.", "cubic_cell_side_angstrom": 14.681, "positions_angstrom": {"As": [[9.0, 10.56, 7.9], [4.03, 7.31, 13.73], [2.11, 6.13, 9.18], [0.03, 12.19, 10.82], [5.15, 5.73, 3.42], [12.05, 8.94, 13.44], [3.01, 13.25, 13.93], [11.43, 2.05, 10.35], [1.18, 5.96, 0.62], [3.75, 3.8, 13.49], [7.29, 8.47, 2.15], [8.53, 6.37, 2.66], [8.15, 3.28, 11.53], [3.4, 14.29, 7.44], [2.71, 7.71, 5.7], [13.93, 6.19, 12.08], [14.64, 4.82, 4.06], [13.86, 0.54, 7.59], [1.85, 2.03, 5.8], [2.39, 13.37, 3.97], [1.75, 1.65, 0.6], [12.32, 7.49, 8.94], [8.16, 11.94, 2.45], [5.11, 10.84, 0.45], [12.44, 11.78, 8.09], [11.92, 6.0, 1.03]], "Se": [[11.19, 4.35, 4.31], [5.27, 12.48, 13.39], [12.62, 13.15, 10.1], [1.71, 2.61, 13.07], [3.52, 12.73, 9.26], [13.19, 8.07, 0.73], [8.02, 0.46, 0.6], [6.56, 5.65, 5.39], [9.06, 3.65, 13.73], [13.55, 5.56, 9.77], [10.0, 3.94, 10.01], [12.32, 13.66, 6.56], [12.89, 11.19, 13.49], [12.65, 2.54, 8.33], [5.75, 12.09, 2.47], [14.66, 14.66, 0.15], [3.26, 4.72, 1.0], [4.29, 6.18, 8.22], [6.03, 8.67, 11.05], [4.0, 9.17, 12.22], [5.17, 8.14, 3.31], [2.23, 4.1, 4.65], [12.33, 10.65, 3.86], [8.22, 8.41, 7.3], [1.04, 6.7, 2.9], [2.02, 8.19, 0.06], [2.84, 1.04, 3.81], [0.08, 13.7, 3.24], [14.23, 3.32, 2.19], [3.84, 0.42, 0.57], [7.87, 3.17, 7.7], [13.71, 8.59, 11.73], [6.27, 14.19, 10.14], [8.53, 13.1, 4.57], [8.54, 9.83, 3.62], [5.32, 13.83, 6.02], [6.72, 5.14, 11.38], [2.65, 11.54, 0.86], [1.64, 13.13, 6.26], [6.71, 5.11, 1.67], [3.08, 5.71, 12.18], [11.37, 6.04, 7.21], [12.05, 6.45, 3.51], [14.15, 1.75, 5.5], [9.69, 6.89, 0.61], [11.74, 5.54, 12.83]], "Te": [[7.89, 10.24, 14.24], [13.99, 0.26, 12.38], [5.21, 1.35, 11.57], [9.02, 0.9, 7.33], [14.05, 11.49, 2.21], [0.16, 10.84, 8.56], [11.19, 12.43, 0.24], [10.12, 1.35, 13.98], [10.12, 7.44, 10.42], [0.62, 6.72, 6.98], [10.23, 7.82, 5.8], [1.87, 3.47, 9.23], [1.8, 14.21, 10.6], [8.36, 1.95, 2.66], [6.62, 11.24, 8.74], [5.91, 3.24, 6.02], [12.79, 2.97, 12.53], [4.05, 8.69, 7.75], [9.05, 12.51, 13.16], [10.2, 0.22, 3.78], [5.55, 11.31, 6.2], [7.49, 7.41, 12.69], [1.5, 9.83, 4.65], [11.59, 2.91, 2.25], [8.83, 14.67, 9.9], [13.68, 9.27, 5.67], [10.04, 10.15, 10.35], [4.55, 2.8, 9.22]]}}, "density": {"method": "The volume that VASP's r²SCAN+rVV10 gave after the learned potential's quench.", "known_error": "It was about 4% under the measured density in 32 chalcogenide glasses and films.", "g_per_cm3": 4.8}, "thermal_conductivity": {"method": "Calculated by the harmonic theory of Allen and Feldman, in r²SCAN+rVV10 without spin, by our plane-wave PAW DFT code. That relaxed the cell's atoms again at its volume, to 0.003 eV/Å, and found its force constants by perturbation theory, at 300 eV and Γ. They were interpolated to 4×4×4 wavevectors. The long-ranged forces of the Born charges are left out in this cell, where the filled and empty levels at that k-point, which may be a defect's, lie within 0.5 eV, and the levels there are smeared by 0.05 eV. A mode's diffusivity sums its couplings to the others by the heat flux, and we gave that sum's delta function a Gaussian's standard deviation of 0.32 meV, which is four spacings of the lower half of the modes. The modes have Bose–Einstein statistics, and the structure is frozen at every temperature. Anharmonicity, the long free paths of sound waves, any electrons' heat and a film's interfaces are left out.", "known_error": "It usually reads low, and it failed its check on changes. For about 35 chalcogenide glasses and films at room temperature, it gave a median of about 0.75 of the measured value, and 0.6 to 1.15 for eight in ten. Most bulk selenides read about 0.7, as did Ge₂Sb₂Te₅, the best-measured film, while one laboratory's films and two Te-rich glasses mostly read high. It followed the changes among bulk Ge–Ga–Se glasses, but among like tellurides it did worse than assuming none. Other temperatures are unchecked, and many such glasses soften or crystallise below 600 K.", "at_300_k_w_per_m_k": 0.139, "along_x_y_and_z_at_300_k_w_per_m_k": [0.126, 0.153, 0.136], "by_temperature_w_per_m_k": {"100 K": 0.13, "150 K": 0.135, "200 K": 0.137, "250 K": 0.138, "300 K": 0.139, "400 K": 0.139, "500 K": 0.139, "600 K": 0.14}}, "run_times": ["r²SCAN+rVV10 relaxation, perturbation theory and Allen–Feldman sums in our DFT code (100 atoms): 1,174 s on 16 vCPUs (AMD EPYC)."]}